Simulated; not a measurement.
{"formula": "GdCoSi3", "space_group": "I4mm", "property": "Mössbauer parameters", "of": {"nucleus": "155Gd"}, "method": {"name": "r²SCAN", "program": "dft", "known_error": "In our tests its isomer shifts missed 17 measured ones by 0.02 mm/s on average, of a range of 0.7."}, "notes": ["The parameters are for atoms at rest. Velocities are for the γ ray of 86.5 keV. The coupling is eQVzz, for the ground level's tabulated quadrupole moment Q of +1270 mb (Stone, IAEA, INDC(NDS)-0833, 2021).", "The isomer shift is against a source in SmPd₃, from the density at the nucleus by a straight line that is fitted to the measured shifts of 17 sites. Thirteen of those sites are in closely related silicides, and none is in an oxide. In our tests on three metals, Vzz was 0.4 to 1.6 times the measured one.", "Spin–orbit coupling is left out, which can move the gradients at and beside Gd. In our tests it moved some heavy elements' by next to nothing, and Bi's in Bi₂Se₃ by over half.", "The gradients are those of the magnetic state, whose order, uneven filling of the orbitals or slight distortion can give a site a gradient or an asymmetry that the structure's symmetry forbids.", "The remaining notes are on the crystal's structure and ground state.", "r²SCAN can choose the wrong magnetic order in a metal."], "values": {"sites": {"Gd": {"isomer_shift_mm_per_s": 0.6, "quadrupole_coupling_mm_per_s": 1.8, "Vzz_1e21_V_per_m2": 4.09, "asymmetry": 0, "Vzz_axis": "along c (towards a neighbouring Co)"}}}, "structure": {"cell": {"a": 4.053, "c": 9.51}, "sites": [["Gd", "2a", 0, 0, 0], ["Co", "2a", 0, 0, 0.3428], ["Si", "2a", 0, 0, 0.5749], ["Si", "4b", 0, 0.5, 0.2419]], "relaxed_in": "r²SCAN", "starting_structure": "a calculated one from the Materials Project"}, "ground_state": {"method": "r²SCAN", "program": "dft", "energy_above_hull_meV_per_atom": 0, "magnetic_order": "antiferromagnetic"}, "notes_on_the_results": {"notes": ["No hyperfine field is given, since in our tests at Eu and Gd its contact part was 3 to 8 times the whole measured field."]}, "run_times": {"this_property": ["r²SCAN single point with electric field gradients, 2 runs (10 atoms, spin-polarised): 24 s (1,210 k-points) and 46 s (2,352 k-points) on 16 vCPUs (AMD EPYC)."]}}